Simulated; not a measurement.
{"formula": "C4H6Ag2F6O7S2", "space_group": "P-1", "property": "band gap under pressure", "method": {"name": "r²SCAN+rVV10, from cells of slightly less and more volume with the shape and atoms relaxed, at 0 K", "program": "dft", "known_error": "In our tests of r²SCAN on nine mostly stiff crystals without moments, the gap's dE/d ln V was on average 1.0 eV from the measured one and its dE/dP 7 meV per GPa, though a soft crystal's error per GPa can be many times that."}, "notes": ["Its molecules, chains or layers are only weakly bound to one another, so the modulus, and any slope per GPa, is rough.", "The remaining notes are on the crystal's structure and ground state.", "r²SCAN+rVV10 puts Cu's and Ag's filled d levels too high, so such a compound's gap is typically 0.8 to 1.5 eV too narrow, and can close."], "caution": "Some of these results are doubtful; see the notes after them.", "structure": {"cell": {"a": 5.207, "b": 11.081, "c": 11.832, "alpha": 116.95, "beta": 91.65, "gamma": 97.73}, "sites": [["Ag", "2i", 0.0353, 0.1485, 0.029], ["Ag", "2i", 0.3651, 0.6903, 0.9964], ["H", "2i", -0.0089, 0.4448, 0.3395], ["H", "2i", 0.111, 0.2949, 0.3208], ["H", "2i", 0.2048, 0.4324, 0.1331], ["H", "2i", 0.2257, 0.4543, 0.4555], ["H", "2i", 0.4344, 0.5452, 0.3163], ["H", "2i", 0.4483, 0.6062, 0.7054], ["C", "2i", 0.0415, 0.2439, 0.6564], ["C", "2i", 0.1632, 0.4049, 0.3535], ["C", "2i", 0.3799, 0.4352, 0.2836], ["C", "2i", 0.4032, 0.8865, 0.6537], ["O", "2i", -0.0036, 0.7329, 0.1155], ["O", "2i", 0.0591, 0.4774, 0.86], ["O", "2i", 0.241, 0.0477, 0.1572], ["O", "2i", 0.3046, 0.371, 0.1471], ["O", "2i", 0.3267, 0.8357, 0.8464], ["O", "2i", 0.3869, 0.0757, 0.887], ["O", "2i", 0.4254, 0.3558, 0.8411], ["S", "2i", 0.1445, 0.3464, 0.8288], ["S", "2i", 0.4771, 0.9435, 0.8257], ["F", "2i", 0.1199, 0.1231, 0.6115], ["F", "2i", 0.1443, 0.3106, 0.5941], ["F", "2i", 0.1523, 0.8881, 0.6305], ["F", "2i", 0.2174, 0.7749, 0.3636], ["F", "2i", 0.4518, 0.0312, 0.3819], ["F", "2i", 0.4502, 0.7585, 0.5862]], "relaxed_in": "r²SCAN+rVV10", "starting_structure": "a measured one from the Crystallography Open Database"}, "values": {"gap_slope_with_pressure_meV_per_GPa": 24.2, "gap_slope_with_log_volume_eV": -0.44, "least_direct_gap_slope_with_log_volume_eV": -0.2, "hydrostatic_bulk_modulus_GPa": 18.1}, "ground_state": {"method": "r²SCAN+rVV10", "program": "dft", "energy_above_hull_meV_per_atom": 255, "band_gap_eV": 3.34, "magnetic_order": "none"}, "notes_on_the_results": {"notes": ["With 2% less and more volume (steps of 0.02 in ln V), and the shape and atoms relaxed, the pressure changes by +0.40 and −0.32 GPa, which is a bulk modulus of 18.1 GPa. Each 1% of volume changes a by 0.35%, b by 0.30% and c by 0.29%, and the angles too.", "The r²SCAN+rVV10 gap changes by +10 meV when squeezed and by −7 meV when stretched, so dE/d ln V is −0.44 eV and dE/dP is 24.2 meV per GPa.", "The least direct gap changes by +6 meV when squeezed and by −2 meV when stretched, so its dE/d ln V is −0.20 eV and its dE/dP is 11.0 meV per GPa. The two sides differ, so that slope is rough.", "A slope of under 1 eV in the volume is within the method's error, so even its sign is unsure.", "The remaining notes are on the crystal's structure and ground state.", "Its volume ends 6% smaller than in the measured structure from which it began. The calculation leaves out thermal and zero-point expansion."]}, "run_times": {"this_property": ["r²SCAN+rVV10 relaxation in a fixed cell, 11 runs (54 atoms, 72 k-points): from 34 s (1 step) to 2.5 min (9 steps) on 16 vCPUs, summing to 19 min.", "r²SCAN+rVV10 single point with band energies, 3 runs (54 atoms, 16 k-points): from 24 s (bands at 49 k-points) to 26 s (bands at 52 k-points) on 16 vCPUs (AMD EPYC), summing to 74 s.", "Together these used 5.3 vCPU-hours."]}}